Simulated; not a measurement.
{"formula": "YPd2Al", "space_group": "P6_3/mmc", "property": "relaxed structure and formation energy", "method": {"name": "r²SCAN", "program": "dft", "known_error": "On alloys and other crystals with few anions or none in our tests, it missed measured formation enthalpies by 0.05 eV per atom and volumes by 1.5% on average."}, "notes": ["A learned potential took the relaxation's first steps, and DFT finished it. No distortion of lower symmetry was looked for, except any that an order of spins or orbitals brings, so the crystal may be unstable against one.", "The hull is built from a list of measured and predicted phases of these elements, in the same method. Most of those were relaxed by a learned potential and then loosely by DFT, which in a few left the potential's cell as it was.", "In our tests the cohesive energies of 22 transition metals missed by 0.4 eV per atom on average, and a compound carries its elements' errors in proportion.", "The states at the Fermi level are averaged over about 0.1 eV.", "The formation energy is relative to hcp Y (ferromagnetic in r²SCAN, unlike the real metal; the moments lower it by about 40 meV per atom), fcc Pd (ferromagnetic in r²SCAN, unlike the real metal; the moments lower it by about 10 meV per atom) and fcc Al."], "caution": "Some of these results are doubtful; see the notes after them.", "values": {"formation_energy_eV_per_atom": -0.962, "energy_above_hull_meV_per_atom": 0, "cohesive_energy_eV_per_atom": 4.94, "band_gap_eV": 0.0, "states_at_fermi_level_per_eV_per_atom": 0.54, "unenhanced_sommerfeld_coefficient_mJ_per_K2_per_mol_of_atoms": 1.26, "density_g_per_cm3": 7.29, "volume_Å3_per_atom": 18.73, "magnetic_order": "none", "dimensions_of_bonding": 3, "is_polar": false, "nearest_neighbours_Å": {"Pd–Al": 2.61, "Y–Pd": 2.96}, "neighbours": {"Y": "8 Pd (6 at 2.96 and 2 at 3.01 Å) and 6 Al at 3.40 Å", "Pd": "3 Al at 2.61 Å, 4 Pd (3 at 2.88 and 1 at 3.16 Å) and 4 Y (3 at 2.96 and 1 at 3.01 Å)", "Al": "6 Pd at 2.61 Å and 6 Y at 3.40 Å [distorted icosahedron]"}, "lowest_mixture_of_other_formulas": [{"formula": "YPd3Al2", "space_group": "P6_3/mmc", "share_of_atoms": 0.75, "formation_energy_eV_per_atom": -0.964, "structure_is_from": "OQMD"}, {"formula": "YPd", "space_group": "Cmcm", "share_of_atoms": 0.25, "formation_energy_eV_per_atom": -0.921, "structure_is_from": "the Materials Project"}], "energy_above_that_mixture_meV_per_atom": -9}, "structure": {"cell": {"a": 4.343, "c": 9.171}, "sites": [["Y", "2c", "1/3", "2/3", 0.25], ["Pd", "4f", "1/3", "2/3", 0.5777], ["Al", "2a", 0, 0, 0]], "relaxed_in": "r²SCAN", "before_relaxation": {"source": "a calculated one from the Materials Project", "space_group": "P6_3/mmc", "cell": {"a": 4.359, "c": 9.108}, "sites": [["Y", "2c", "1/3", "2/3", 0.25], ["Pd", "4f", "1/3", "2/3", 0.5778], ["Al", "2a", 0, 0, 0]]}}, "notes_on_the_results": {"notes": ["Learned potentials relaxed some other structures of this formula and put them higher, and DFT didn't calculate them, so one may still be lower. The nearest are in space groups Pnma and Fm-3m, and are estimated to lie about 15 and 100 meV per atom higher.", "The relaxed crystal is itself among the listed phases, one from the Materials Project, and the Materials Project or the COD lists a sample in its space group.", "No lower state came from starting with parallel or opposed spins."]}, "run_times": {"relaxation_and_ground_state": ["r²SCAN single point, 8 runs: from 6 s (8 atoms, 256 k-points, light settings) to 66 s (16 atoms, 128 k-points, spin-polarised, light settings) on 4 vCPUs, summing to 2.9 min.", "r²SCAN single point, 2 runs (16 atoms, 128 k-points, spin-polarised, light settings): 22 to 23 s each on 16 vCPUs.", "r²SCAN relaxation (8 atoms, 324 k-points, 5 steps): 39 s on 4 vCPUs (Intel Xeon).", "r²SCAN single point with band energies (8 atoms, 405 k-points, bands at 128 k-points): 21 s on 4 vCPUs (Intel Xeon).", "Together these used 28 vCPU-minutes."]}}